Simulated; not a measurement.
{"material": "amorphous Hf₀.₅La₀.₅O₁.₅N₀.₁₇ on 4H-SiC", "family": "amorphous insulators on GaN and silicon carbide", "design": {"channel": "4H-SiC", "host": "La", "guest": "Hf", "share": 0.5, "nitrogen": 0.1}, "what": "one periodic stack of amorphous Hf₀.₅La₀.₅O₁.₅N₀.₁₇ and 4H-SiC(0001), with two interfaces", "formula": "Hf17La17C120H24N7O61Si120", "method": "Quenched from the melt with the learned potential PET-MAD, and partly relaxed in r²SCAN with the channel's inner planes held. The barriers use this stack's line-up, HSE06 edges for the channel, and dielectric-dependent PBE0 edges for the vibrating glass. The channel is two mirrored halves, whose backs are capped with hydrogen and face each other across a gap.", "check_against_measurements": {"summary": "Barriers for holes were compared with 18 photoemission values from three groups, mostly of simple oxides on GaN. A change of insulator within one group's values was 0.63 eV off, against 1.03 eV for predicting no change, but among the metal oxides alone it was hardly better than predicting no change. Barriers for electrons failed the same check (1.6 eV off, no better than no change), and oxynitrides, the interface's own dipole and the other properties are unchecked.", "properties": {"barrier for holes": {"bar": "missed, with an error in a change of 0.63 eV, where 0.5 was allowed and predicting no change gives 1.03", "least_change_taken_as_resolved": "0.65 eV"}}, "failed": {"barrier for electrons": "an error in a change of 1.63 eV, against a bar of 0.50 and 1.60 for predicting no change"}}, "known_limit": "Against 12 measured cases on GaN and SiC, ten of this method's conduction edges were within about 0.8 eV, as often high as low. MgO's was about 3 eV too low, and that of an oxide of Al and Ti 1.5 eV too high. So a change in the barrier for electrons between insulators was no better than predicting none.", "caveats": ["By our own rule, a cell is partly crystallised if its cations' strongest Bragg peak is over half a perfect crystal's. Glassy ones have 0.15 to 0.4 of it, and some lie between.", "The hybrid's gaps of these glasses can miss those of real films by about 2 eV either way. Silica's is 9.9 eV against a measured 8.9 (Afanas'ev and Stesmans, 2000), and MgO's barriers on GaN are 2.3 eV for holes and 0.1 for electrons, against a measured 1.2 and 2.8 (Supardan and colleagues, 2019)."], "against_photoemission": "This very pair wasn't compared. In the check's Al₂Hf₂O₇ on 4H-SiC, the insulator's conduction edge over the channel's valence edge is 0.24 eV below one group's measured value, and the barrier for holes is 1.01 eV above one group's measured value. In the check's HfO₂ on 4H-SiC, the insulator's conduction edge over the channel's valence edge is 0.23 eV above one group's measured value, and the barrier for holes is 0.57 eV above one group's measured value. Nitrogen moves the valence edge, and this design may miss by another amount.", "quench_ps": 13.8, "partly_crystallised": false, "strongest_bragg_peak_of_the_cations": 0.434, "barriers_ev": {"electrons": 0.286, "holes": 1.505}, "r2scan_gap_at_one_k_point_ev": 1.319, "largest_force_left_ev_angstrom": 0.078, "structure_from_learned_potential": {"lattice_angstrom": [[9.228, 5.328, 0.0], [-9.228, 5.328, 0.0], [0.0, 0.0, 44.671]], "sites_fractional": [["Si", 0.9923, 0.5006, 0.6143], ["Si", 0.1633, 0.8312, 0.6144], ["Si", 0.9965, 0.9985, 0.615], ["Si", 0.1665, 0.334, 0.6176], ["Si", 0.3359, 0.6665, 0.6141], ["Si", 0.3282, 0.1609, 0.6135], ["Si", 0.4952, 0.4968, 0.6125], ["Si", 0.6662, 0.8436, 0.6119], ["Si", 0.4943, 0.9995, 0.6115], ["Si", 0.6602, 0.3334, 0.6121], ["Si", 0.8239, 0.6664, 0.6133], ["Si", 0.8327, 0.1717, 0.6132], ["C", 0.1648, 0.665, 0.6011], ["C", 0.3274, 0.9963, 0.5988], ["C", 0.1633, 0.166, 0.6009], ["C", 0.33, 0.4984, 0.5998], ["C", 0.497, 0.8345, 0.5985], ["C", 0.4937, 0.33, 0.5988], ["C", 0.6606, 0.67, 0.5995], ["C", 0.8349, 0.0056, 0.5993], ["C", 0.6641, 0.167, 0.5991], ["C", 0.8284, 0.5013, 0.5992], ["C", 0.9965, 0.8316, 0.6003], ["C", 0.0, 0.3368, 0.601], ["Si", 0.1663, 0.6661, 0.5578], ["Si", 0.3317, 0.9991, 0.5568], ["Si", 0.1659, 0.1669, 0.5581], ["Si", 0.3321, 0.4992, 0.5576], ["Si", 0.4992, 0.833, 0.5566], ["Si", 0.4984, 0.3325, 0.5568], ["Si", 0.6655, 0.6673, 0.5571], ["Si", 0.8343, 0.0014, 0.557], ["Si", 0.6666, 0.1668, 0.5568], ["Si", 0.8329, 0.5004, 0.557], ["Si", 0.9998, 0.8333, 0.5576], ["Si", 0.0006, 0.3341, 0.5579], ["C", 0.1667, 0.5, 0.5431], ["C", 0.3333, 0.8333, 0.5431], ["C", 0.1667, 1.0, 0.5431], ["C", 0.3333, 0.3333, 0.5431], ["C", 0.5, 0.6667, 0.5431], ["C", 0.5, 0.1667, 0.5431], ["C", 0.6667, 0.5, 0.5431], ["C", 0.8333, 0.8333, 0.5431], ["C", 0.6667, 1.0, 0.5431], ["C", 0.8333, 0.3333, 0.5431], ["C", 0.0, 0.6667, 0.5431], ["C", 0.0, 0.1667, 0.5431], ["Si", 0.1667, 0.5, 0.5007], ["Si", 0.3333, 0.8333, 0.5007], ["Si", 0.1667, 1.0, 0.5007], ["Si", 0.3333, 0.3333, 0.5007], ["Si", 0.5, 0.6667, 0.5007], ["Si", 0.5, 0.1667, 0.5007], ["Si", 0.6667, 0.5, 0.5007], ["Si", 0.8333, 0.8333, 0.5007], ["Si", 0.6667, 1.0, 0.5007], ["Si", 0.8333, 0.3333, 0.5007], ["Si", 0.0, 0.6667, 0.5007], ["Si", 0.0, 0.1667, 0.5007], ["C", 0.1667, 0.6667, 0.4866], ["C", 0.3333, 0.0, 0.4866], ["C", 0.1667, 0.1667, 0.4866], ["C", 0.3333, 0.5, 0.4866], ["C", 0.5, 0.8333, 0.4866], ["C", 0.5, 0.3333, 0.4866], ["C", 0.6667, 0.6667, 0.4866], ["C", 0.8333, 0.0, 0.4866], ["C", 0.6667, 0.1667, 0.4866], ["C", 0.8333, 0.5, 0.4866], ["C", 0.0, 0.8333, 0.4866], ["C", 0.0, 0.3333, 0.4866], ["Si", 0.1667, 0.6667, 0.4444], ["Si", 0.3333, 0.0, 0.4444], ["Si", 0.1667, 0.1667, 0.4444], ["Si", 0.3333, 0.5, 0.4444], ["Si", 0.5, 0.8333, 0.4444], ["Si", 0.5, 0.3333, 0.4444], ["Si", 0.6667, 0.6667, 0.4444], ["Si", 0.8333, 0.0, 0.4444], ["Si", 0.6667, 0.1667, 0.4444], ["Si", 0.8333, 0.5, 0.4444], ["Si", 0.0, 0.8333, 0.4444], ["Si", 0.0, 0.3333, 0.4444], ["C", 1.0, 0.5, 0.4304], ["C", 0.1667, 0.8333, 0.4304], ["C", 0.0, 0.0, 0.4304], ["C", 0.1667, 0.3333, 0.4304], ["C", 0.3333, 0.6667, 0.4304], ["C", 0.3333, 0.1667, 0.4304], ["C", 0.5, 0.5, 0.4304], ["C", 0.6667, 0.8333, 0.4304], ["C", 0.5, 1.0, 0.4304], ["C", 0.6667, 0.3333, 0.4304], ["C", 0.8333, 0.6667, 0.4304], ["C", 0.8333, 0.1667, 0.4304], ["Si", 1.0, 0.5, 0.388], ["Si", 0.1667, 0.8333, 0.388], ["Si", 0.0, 0.0, 0.388], ["Si", 0.1667, 0.3333, 0.388], ["Si", 0.3333, 0.6667, 0.388], ["Si", 0.3333, 0.1667, 0.388], ["Si", 0.5, 0.5, 0.388], ["Si", 0.6667, 0.8333, 0.388], ["Si", 0.5, 1.0, 0.388], ["Si", 0.6667, 0.3333, 0.388], ["Si", 0.8333, 0.6667, 0.388], ["Si", 0.8333, 0.1667, 0.388], ["C", 0.1667, 0.6667, 0.3739], ["C", 0.3333, 0.0, 0.3739], ["C", 0.1667, 0.1667, 0.3739], ["C", 0.3333, 0.5, 0.3739], ["C", 0.5, 0.8333, 0.3739], ["C", 0.5, 0.3333, 0.3739], ["C", 0.6667, 0.6667, 0.3739], ["C", 0.8333, 0.0, 0.3739], ["C", 0.6667, 0.1667, 0.3739], ["C", 0.8333, 0.5, 0.3739], ["C", 0.0, 0.8333, 0.3739], ["C", 0.0, 0.3333, 0.3739], ["H", 0.1667, 0.6667, 0.3499], ["H", 0.3333, 0.0, 0.3499], ["H", 0.1667, 0.1667, 0.3499], ["H", 0.3333, 0.5, 0.3499], ["H", 0.5, 0.8333, 0.3499], ["H", 0.5, 0.3333, 0.3499], ["H", 0.6667, 0.6667, 0.3499], ["H", 0.8333, 0.0, 0.3499], ["H", 0.6667, 0.1667, 0.3499], ["H", 0.8333, 0.5, 0.3499], ["H", 0.0, 0.8333, 0.3499], ["H", 0.0, 0.3333, 0.3499], ["Si", 0.004, 0.4996, 0.0004], ["Si", 0.1701, 0.835, 0.9975], ["Si", 0.0042, 0.0085, 0.0012], ["Si", 0.1731, 0.336, 0.003], ["Si", 0.332, 0.6695, 0.999], ["Si", 0.3343, 0.1683, 0.0004], ["Si", 0.5037, 0.5082, 0.998], ["Si", 0.6732, 0.8392, 0.9987], ["Si", 0.5052, 0.0109, 0.9977], ["Si", 0.6696, 0.3381, 0.0005], ["Si", 0.8387, 0.6742, 0.9994], ["Si", 0.8331, 0.1707, 0.0018], ["C", 0.1675, 0.6687, 0.0144], ["C", 0.3368, 0.003, 0.0135], ["C", 0.1705, 0.1686, 0.016], ["C", 0.3374, 0.5059, 0.0145], ["C", 0.5037, 0.8396, 0.0119], ["C", 0.5013, 0.3382, 0.0135], ["C", 0.6703, 0.6716, 0.0136], ["C", 0.835, 0.0043, 0.0147], ["C", 0.6683, 0.171, 0.015], ["C", 0.8375, 0.5058, 0.0137], ["C", 0.0044, 0.8397, 0.0137], ["C", 0.0027, 0.3333, 0.0154], ["Si", 0.1669, 0.6673, 0.056], ["Si", 0.3339, 1.0, 0.0556], ["Si", 0.1674, 0.1664, 0.0572], ["Si", 0.3345, 0.5016, 0.0563], ["Si", 0.5006, 0.8347, 0.0551], ["Si", 0.5006, 0.3344, 0.0559], ["Si", 0.667, 0.6674, 0.0558], ["Si", 0.8331, 0.0001, 0.0566], ["Si", 0.6662, 0.1672, 0.0567], ["Si", 0.8336, 0.5009, 0.0561], ["Si", 0.0011, 0.8343, 0.0558], ["Si", 0.0005, 0.3335, 0.0569], ["C", 0.1667, 0.5, 0.0703], ["C", 0.3333, 0.8333, 0.0703], ["C", 0.1667, 1.0, 0.0703], ["C", 0.3333, 0.3333, 0.0703], ["C", 0.5, 0.6667, 0.0703], ["C", 0.5, 0.1667, 0.0703], ["C", 0.6667, 0.5, 0.0703], ["C", 0.8333, 0.8333, 0.0703], ["C", 0.6667, 1.0, 0.0703], ["C", 0.8333, 0.3333, 0.0703], ["C", 0.0, 0.6667, 0.0703], ["C", 0.0, 0.1667, 0.0703], ["Si", 0.1667, 0.5, 0.1127], ["Si", 0.3333, 0.8333, 0.1127], ["Si", 0.1667, 1.0, 0.1127], ["Si", 0.3333, 0.3333, 0.1127], ["Si", 0.5, 0.6667, 0.1127], ["Si", 0.5, 0.1667, 0.1127], ["Si", 0.6667, 0.5, 0.1127], ["Si", 0.8333, 0.8333, 0.1127], ["Si", 0.6667, 1.0, 0.1127], ["Si", 0.8333, 0.3333, 0.1127], ["Si", 0.0, 0.6667, 0.1127], ["Si", 0.0, 0.1667, 0.1127], ["C", 0.1667, 0.6667, 0.1268], ["C", 0.3333, 0.0, 0.1268], ["C", 0.1667, 0.1667, 0.1268], ["C", 0.3333, 0.5, 0.1268], ["C", 0.5, 0.8333, 0.1268], ["C", 0.5, 0.3333, 0.1268], ["C", 0.6667, 0.6667, 0.1268], ["C", 0.8333, 0.0, 0.1268], ["C", 0.6667, 0.1667, 0.1268], ["C", 0.8333, 0.5, 0.1268], ["C", 0.0, 0.8333, 0.1268], ["C", 0.0, 0.3333, 0.1268], ["Si", 0.1667, 0.6667, 0.1691], ["Si", 0.3333, 0.0, 0.1691], ["Si", 0.1667, 0.1667, 0.1691], ["Si", 0.3333, 0.5, 0.1691], ["Si", 0.5, 0.8333, 0.1691], ["Si", 0.5, 0.3333, 0.1691], ["Si", 0.6667, 0.6667, 0.1691], ["Si", 0.8333, 0.0, 0.1691], ["Si", 0.6667, 0.1667, 0.1691], ["Si", 0.8333, 0.5, 0.1691], ["Si", 0.0, 0.8333, 0.1691], ["Si", 0.0, 0.3333, 0.1691], ["C", 1.0, 0.5, 0.1831], ["C", 0.1667, 0.8333, 0.1831], ["C", 0.0, 0.0, 0.1831], ["C", 0.1667, 0.3333, 0.1831], ["C", 0.3333, 0.6667, 0.1831], ["C", 0.3333, 0.1667, 0.1831], ["C", 0.5, 0.5, 0.1831], ["C", 0.6667, 0.8333, 0.1831], ["C", 0.5, 1.0, 0.1831], ["C", 0.6667, 0.3333, 0.1831], ["C", 0.8333, 0.6667, 0.1831], ["C", 0.8333, 0.1667, 0.1831], ["Si", 1.0, 0.5, 0.2255], ["Si", 0.1667, 0.8333, 0.2255], ["Si", 0.0, 0.0, 0.2255], ["Si", 0.1667, 0.3333, 0.2255], ["Si", 0.3333, 0.6667, 0.2255], ["Si", 0.3333, 0.1667, 0.2255], ["Si", 0.5, 0.5, 0.2255], ["Si", 0.6667, 0.8333, 0.2255], ["Si", 0.5, 1.0, 0.2255], ["Si", 0.6667, 0.3333, 0.2255], ["Si", 0.8333, 0.6667, 0.2255], ["Si", 0.8333, 0.1667, 0.2255], ["C", 0.1667, 0.6667, 0.2396], ["C", 0.3333, 0.0, 0.2396], ["C", 0.1667, 0.1667, 0.2396], ["C", 0.3333, 0.5, 0.2396], ["C", 0.5, 0.8333, 0.2396], ["C", 0.5, 0.3333, 0.2396], ["C", 0.6667, 0.6667, 0.2396], ["C", 0.8333, 0.0, 0.2396], ["C", 0.6667, 0.1667, 0.2396], ["C", 0.8333, 0.5, 0.2396], ["C", 0.0, 0.8333, 0.2396], ["C", 0.0, 0.3333, 0.2396], ["H", 0.1667, 0.6667, 0.2635], ["H", 0.3333, 0.0, 0.2635], ["H", 0.1667, 0.1667, 0.2635], ["H", 0.3333, 0.5, 0.2635], ["H", 0.5, 0.8333, 0.2635], ["H", 0.5, 0.3333, 0.2635], ["H", 0.6667, 0.6667, 0.2635], ["H", 0.8333, 0.0, 0.2635], ["H", 0.6667, 0.1667, 0.2635], ["H", 0.8333, 0.5, 0.2635], ["H", 0.0, 0.8333, 0.2635], ["H", 0.0, 0.3333, 0.2635], ["O", 0.1848, 0.3723, 0.9156], ["La", 0.1721, 0.5497, 0.6856], ["N", 0.6273, 0.0792, 0.7666], ["N", 0.1755, 0.8327, 0.9602], ["N", 0.1689, 0.3329, 0.6559], ["O", 0.3734, 0.3454, 0.8408], ["Hf", 0.8803, 0.8986, 0.7985], ["Hf", 0.3859, 0.5734, 0.7499], ["N", 0.0997, 0.0228, 0.8088], ["O", 0.3165, 0.5688, 0.8523], ["O", 0.4956, 0.4877, 0.6493], ["O", 0.2589, 0.9444, 0.8563], ["O", 0.1524, 0.7489, 0.7151], ["O", 0.8999, 0.2969, 0.9139], ["O", 0.1319, 0.0295, 0.7049], ["O", 0.8062, 0.4725, 0.9219], ["O", 0.433, 0.1435, 0.8069], ["La", 0.0652, 0.6254, 0.9255], ["O", 0.9767, 0.3572, 0.8057], ["Hf", 0.145, 0.0478, 0.7491], ["N", 0.4957, 0.5121, 0.9602], ["Hf", 0.2453, 0.9548, 0.8112], ["O", 0.9435, 0.8702, 0.7556], ["O", 0.9829, 0.9851, 0.6515], ["O", 0.2591, 0.9422, 0.7645], ["O", 0.453, 0.8708, 0.8293], ["O", 0.8262, 0.1772, 0.9649], ["Hf", 0.1727, 0.7105, 0.7596], ["N", 0.6757, 0.4754, 0.8591], ["O", 0.8499, 0.6917, 0.9631], ["O", 0.8037, 0.6657, 0.6495], ["La", 0.5527, 0.58, 0.8321], ["Hf", 0.3585, 0.3405, 0.9366], ["O", 0.3269, 0.171, 0.9637], ["O", 0.6542, 0.3356, 0.6483], ["La", 0.9703, 0.7851, 0.6836], ["O", 0.0776, 0.2346, 0.855], ["Hf", 0.6529, 0.0322, 0.6761], ["O", 0.826, 0.1787, 0.651], ["O", 0.532, 0.3052, 0.9203], ["O", 0.803, 0.9819, 0.8326], ["Hf", 0.6345, 0.0029, 0.8098], ["La", 0.4945, 0.7139, 0.9281], ["O", 0.3232, 0.7765, 0.8994], ["La", 0.5053, 0.2192, 0.8598], ["Hf", 0.7946, 0.3806, 0.6811], ["O", 0.0338, 0.8508, 0.9092], ["Hf", 0.6081, 0.8964, 0.7417], ["O", 0.089, 0.1962, 0.7558], ["O", 0.4875, 0.8718, 0.7018], ["O", 0.6926, 0.8776, 0.7823], ["O", 0.9589, 0.5843, 0.7679], ["La", 0.8358, 0.1683, 0.87], ["O", 0.3271, 0.6676, 0.9629], ["Hf", 0.883, 0.8538, 0.9354], ["O", 0.3745, 0.1913, 0.7351], ["La", 0.3341, 0.9717, 0.6899], ["O", 0.3971, 0.765, 0.7594], ["La", 0.004, 0.1595, 0.6878], ["O", 0.1785, 0.3187, 0.967], ["O", 0.8007, 0.6947, 0.8088], ["O", 0.7226, 0.7307, 0.9065], ["O", 0.7675, 0.0018, 0.7094], ["O", 0.6701, 0.8763, 0.6486], ["O", 0.6188, 0.1306, 0.8992], ["O", 0.9444, 0.3508, 0.7046], ["O", 0.3287, 0.1429, 0.6501], ["Hf", 0.5112, 0.182, 0.7658], ["O", 0.6875, 0.1801, 0.8345], ["O", 0.3399, 0.4888, 0.7077], ["O", 0.5245, 0.046, 0.9614], ["O", 0.0611, 0.6069, 0.8652], ["O", 0.9981, 0.0292, 0.9645], ["La", 0.0693, 0.0058, 0.8703], ["O", 0.1646, 0.7359, 0.809], ["La", 0.8958, 0.3367, 0.7577], ["La", 0.3747, 0.3115, 0.6844], ["O", 0.1633, 0.8274, 0.6518], ["O", 0.0, 0.4758, 0.965], ["O", 0.9271, 0.0492, 0.9092], ["O", 0.3548, 0.6709, 0.6507], ["O", 0.6314, 0.1865, 0.6983], ["La", 0.1662, 0.3045, 0.8041], ["O", 0.4147, 0.4867, 0.7863], ["O", 0.4883, 0.998, 0.6484], ["O", 0.9725, 0.5006, 0.6516], ["N", 0.5945, 0.6938, 0.7333], ["La", 0.9098, 0.5331, 0.8254], ["O", 0.4566, 0.4946, 0.8988], ["O", 0.2659, 0.1868, 0.8948], ["O", 0.6932, 0.8457, 0.9621], ["Hf", 0.6659, 0.5173, 0.9026], ["La", 0.7506, 0.6059, 0.7529], ["Hf", 0.0022, 0.2174, 0.9384], ["O", 0.793, 0.5341, 0.7056], ["Hf", 0.7078, 0.2598, 0.9343], ["O", 0.6782, 0.3736, 0.7702], ["La", 0.3269, 0.9929, 0.9272], ["Hf", 0.2635, 0.3792, 0.8745], ["O", 0.1659, 0.5178, 0.7514], ["La", 0.5675, 0.6835, 0.6802], ["Hf", 0.2722, 0.7363, 0.8564]]}, "structure_after_r2scan": {"lattice_angstrom": [[9.228, 5.328, 0.0], [-9.228, 5.328, 0.0], [0.0, 0.0, 44.671]], "sites_fractional": [["Si", 0.9953, 0.5009, 0.6138], ["Si", 0.1642, 0.8301, 0.6138], ["Si", 0.9965, 0.9953, 0.6145], ["Si", 0.1619, 0.331, 0.616], ["Si", 0.336, 0.6652, 0.6135], ["Si", 0.3287, 0.1615, 0.6147], ["Si", 0.4924, 0.4921, 0.6118], ["Si", 0.666, 0.8413, 0.6112], ["Si", 0.4959, 0.9983, 0.6123], ["Si", 0.6617, 0.3322, 0.612], ["Si", 0.8226, 0.6648, 0.613], ["Si", 0.8325, 0.1705, 0.6128], ["C", 0.1658, 0.6646, 0.6005], ["C", 0.329, 0.9971, 0.5996], ["C", 0.1635, 0.1639, 0.6008], ["C", 0.3288, 0.4963, 0.5993], ["C", 0.4972, 0.8338, 0.5983], ["C", 0.4947, 0.3278, 0.5987], ["C", 0.6591, 0.6673, 0.5992], ["C", 0.8353, 0.0043, 0.5991], ["C", 0.6638, 0.1658, 0.5991], ["C", 0.8292, 0.5005, 0.5994], ["C", 0.9961, 0.8291, 0.6], ["C", 0.9976, 0.3356, 0.5999], ["Si", 0.1665, 0.6659, 0.5576], ["Si", 0.3323, 0.9995, 0.5572], ["Si", 0.1663, 0.1663, 0.558], ["Si", 0.332, 0.4989, 0.5573], ["Si", 0.4992, 0.8331, 0.5566], ["Si", 0.4984, 0.3316, 0.5568], ["Si", 0.665, 0.6668, 0.5569], ["Si", 0.8344, 0.0014, 0.557], ["Si", 0.6663, 0.1665, 0.5569], ["Si", 0.8331, 0.5002, 0.5571], ["Si", 0.9996, 0.8327, 0.5575], ["Si", 0.9999, 0.3339, 0.5575], ["C", 0.1667, 0.5, 0.5431], ["C", 0.3333, 0.8333, 0.5431], ["C", 0.1667, 1.0, 0.5431], ["C", 0.3333, 0.3333, 0.5431], ["C", 0.5, 0.6667, 0.5431], ["C", 0.5, 0.1667, 0.5431], ["C", 0.6667, 0.5, 0.5431], ["C", 0.8333, 0.8333, 0.5431], ["C", 0.6667, 1.0, 0.5431], ["C", 0.8333, 0.3333, 0.5431], ["C", 0.0, 0.6667, 0.5431], ["C", 0.0, 0.1667, 0.5431], ["Si", 0.1667, 0.5, 0.5007], ["Si", 0.3333, 0.8333, 0.5007], ["Si", 0.1667, 1.0, 0.5007], ["Si", 0.3333, 0.3333, 0.5007], ["Si", 0.5, 0.6667, 0.5007], ["Si", 0.5, 0.1667, 0.5007], ["Si", 0.6667, 0.5, 0.5007], ["Si", 0.8333, 0.8333, 0.5007], ["Si", 0.6667, 1.0, 0.5007], ["Si", 0.8333, 0.3333, 0.5007], ["Si", 0.0, 0.6667, 0.5007], ["Si", 0.0, 0.1667, 0.5007], ["C", 0.1667, 0.6667, 0.4866], ["C", 0.3333, 0.0, 0.4866], ["C", 0.1667, 0.1667, 0.4866], ["C", 0.3333, 0.5, 0.4866], ["C", 0.5, 0.8333, 0.4866], ["C", 0.5, 0.3333, 0.4866], ["C", 0.6667, 0.6667, 0.4866], ["C", 0.8333, 0.0, 0.4866], ["C", 0.6667, 0.1667, 0.4866], ["C", 0.8333, 0.5, 0.4866], ["C", 0.0, 0.8333, 0.4866], ["C", 0.0, 0.3333, 0.4866], ["Si", 0.1667, 0.6667, 0.4444], ["Si", 0.3333, 0.0, 0.4444], ["Si", 0.1667, 0.1667, 0.4444], ["Si", 0.3333, 0.5, 0.4444], ["Si", 0.5, 0.8333, 0.4444], ["Si", 0.5, 0.3333, 0.4444], ["Si", 0.6667, 0.6667, 0.4444], ["Si", 0.8333, 0.0, 0.4444], ["Si", 0.6667, 0.1667, 0.4444], ["Si", 0.8333, 0.5, 0.4444], ["Si", 0.0, 0.8333, 0.4444], ["Si", 0.0, 0.3333, 0.4444], ["C", 1.0, 0.5, 0.4304], ["C", 0.1667, 0.8333, 0.4304], ["C", 0.0, 0.0, 0.4304], ["C", 0.1667, 0.3333, 0.4304], ["C", 0.3333, 0.6667, 0.4304], ["C", 0.3333, 0.1667, 0.4304], ["C", 0.5, 0.5, 0.4304], ["C", 0.6667, 0.8333, 0.4304], ["C", 0.5, 1.0, 0.4304], ["C", 0.6667, 0.3333, 0.4304], ["C", 0.8333, 0.6667, 0.4304], ["C", 0.8333, 0.1667, 0.4304], ["Si", 1.0, 0.5, 0.388], ["Si", 0.1667, 0.8333, 0.388], ["Si", 0.0, 0.0, 0.388], ["Si", 0.1667, 0.3333, 0.388], ["Si", 0.3333, 0.6667, 0.388], ["Si", 0.3333, 0.1667, 0.388], ["Si", 0.5, 0.5, 0.388], ["Si", 0.6667, 0.8333, 0.388], ["Si", 0.5, 1.0, 0.388], ["Si", 0.6667, 0.3333, 0.388], ["Si", 0.8333, 0.6667, 0.388], ["Si", 0.8333, 0.1667, 0.388], ["C", 0.1667, 0.6667, 0.3739], ["C", 0.3333, 0.0, 0.3739], ["C", 0.1667, 0.1667, 0.3739], ["C", 0.3333, 0.5, 0.3739], ["C", 0.5, 0.8333, 0.3739], ["C", 0.5, 0.3333, 0.3739], ["C", 0.6667, 0.6667, 0.3739], ["C", 0.8333, 0.0, 0.3739], ["C", 0.6667, 0.1667, 0.3739], ["C", 0.8333, 0.5, 0.3739], ["C", 0.0, 0.8333, 0.3739], ["C", 0.0, 0.3333, 0.3739], ["H", 0.1667, 0.6667, 0.3499], ["H", 0.3333, 0.0, 0.3499], ["H", 0.1667, 0.1667, 0.3499], ["H", 0.3333, 0.5, 0.3499], ["H", 0.5, 0.8333, 0.3499], ["H", 0.5, 0.3333, 0.3499], ["H", 0.6667, 0.6667, 0.3499], ["H", 0.8333, 0.0, 0.3499], ["H", 0.6667, 0.1667, 0.3499], ["H", 0.8333, 0.5, 0.3499], ["H", 0.0, 0.8333, 0.3499], ["H", 0.0, 0.3333, 0.3499], ["Si", 0.0054, 0.4964, 0.0006], ["Si", 0.1705, 0.831, 0.997], ["Si", 0.0033, 0.003, 0.001], ["Si", 0.1728, 0.3327, 0.0024], ["Si", 0.3326, 0.6663, 0.9984], ["Si", 0.3314, 0.1609, 0.0007], ["Si", 0.5024, 0.5044, 0.9979], ["Si", 0.6731, 0.8352, 0.9979], ["Si", 0.5058, 0.0082, 0.9977], ["Si", 0.6687, 0.3366, 0.0084], ["Si", 0.838, 0.671, 0.9996], ["Si", 0.8371, 0.1684, 0.0014], ["C", 0.168, 0.6659, 0.014], ["C", 0.3372, 0.9991, 0.0134], ["C", 0.1697, 0.1651, 0.0156], ["C", 0.3372, 0.5028, 0.0142], ["C", 0.5045, 0.8375, 0.0112], ["C", 0.4994, 0.3337, 0.0135], ["C", 0.6696, 0.6679, 0.0133], ["C", 0.8348, 0.0009, 0.0142], ["C", 0.6705, 0.1695, 0.0146], ["C", 0.8376, 0.5029, 0.0138], ["C", 0.0044, 0.8358, 0.0135], ["C", 0.0037, 0.3312, 0.0153], ["Si", 0.1674, 0.6667, 0.0558], ["Si", 0.3333, 0.9986, 0.0557], ["Si", 0.1667, 0.1654, 0.057], ["Si", 0.3343, 0.5014, 0.056], ["Si", 0.5003, 0.8339, 0.0549], ["Si", 0.4991, 0.3335, 0.0569], ["Si", 0.6668, 0.6674, 0.0556], ["Si", 0.8335, 0.9996, 0.0563], ["Si", 0.6668, 0.1662, 0.0574], ["Si", 0.8347, 0.5014, 0.0571], ["Si", 0.0011, 0.8342, 0.0557], ["Si", 0.0014, 0.333, 0.0568], ["C", 0.1667, 0.5, 0.0703], ["C", 0.3333, 0.8333, 0.0703], ["C", 0.1667, 1.0, 0.0703], ["C", 0.3333, 0.3333, 0.0703], ["C", 0.5, 0.6667, 0.0703], ["C", 0.5, 0.1667, 0.0703], ["C", 0.6667, 0.5, 0.0703], ["C", 0.8333, 0.8333, 0.0703], ["C", 0.6667, 1.0, 0.0703], ["C", 0.8333, 0.3333, 0.0703], ["C", 0.0, 0.6667, 0.0703], ["C", 0.0, 0.1667, 0.0703], ["Si", 0.1667, 0.5, 0.1127], ["Si", 0.3333, 0.8333, 0.1127], ["Si", 0.1667, 1.0, 0.1127], ["Si", 0.3333, 0.3333, 0.1127], ["Si", 0.5, 0.6667, 0.1127], ["Si", 0.5, 0.1667, 0.1127], ["Si", 0.6667, 0.5, 0.1127], ["Si", 0.8333, 0.8333, 0.1127], ["Si", 0.6667, 1.0, 0.1127], ["Si", 0.8333, 0.3333, 0.1127], ["Si", 0.0, 0.6667, 0.1127], ["Si", 0.0, 0.1667, 0.1127], ["C", 0.1667, 0.6667, 0.1268], ["C", 0.3333, 0.0, 0.1268], ["C", 0.1667, 0.1667, 0.1268], ["C", 0.3333, 0.5, 0.1268], ["C", 0.5, 0.8333, 0.1268], ["C", 0.5, 0.3333, 0.1268], ["C", 0.6667, 0.6667, 0.1268], ["C", 0.8333, 0.0, 0.1268], ["C", 0.6667, 0.1667, 0.1268], ["C", 0.8333, 0.5, 0.1268], ["C", 0.0, 0.8333, 0.1268], ["C", 0.0, 0.3333, 0.1268], ["Si", 0.1667, 0.6667, 0.1691], ["Si", 0.3333, 0.0, 0.1691], ["Si", 0.1667, 0.1667, 0.1691], ["Si", 0.3333, 0.5, 0.1691], ["Si", 0.5, 0.8333, 0.1691], ["Si", 0.5, 0.3333, 0.1691], ["Si", 0.6667, 0.6667, 0.1691], ["Si", 0.8333, 0.0, 0.1691], ["Si", 0.6667, 0.1667, 0.1691], ["Si", 0.8333, 0.5, 0.1691], ["Si", 0.0, 0.8333, 0.1691], ["Si", 0.0, 0.3333, 0.1691], ["C", 1.0, 0.5, 0.1831], ["C", 0.1667, 0.8333, 0.1831], ["C", 0.0, 0.0, 0.1831], ["C", 0.1667, 0.3333, 0.1831], ["C", 0.3333, 0.6667, 0.1831], ["C", 0.3333, 0.1667, 0.1831], ["C", 0.5, 0.5, 0.1831], ["C", 0.6667, 0.8333, 0.1831], ["C", 0.5, 1.0, 0.1831], ["C", 0.6667, 0.3333, 0.1831], ["C", 0.8333, 0.6667, 0.1831], ["C", 0.8333, 0.1667, 0.1831], ["Si", 1.0, 0.5, 0.2255], ["Si", 0.1667, 0.8333, 0.2255], ["Si", 0.0, 0.0, 0.2255], ["Si", 0.1667, 0.3333, 0.2255], ["Si", 0.3333, 0.6667, 0.2255], ["Si", 0.3333, 0.1667, 0.2255], ["Si", 0.5, 0.5, 0.2255], ["Si", 0.6667, 0.8333, 0.2255], ["Si", 0.5, 1.0, 0.2255], ["Si", 0.6667, 0.3333, 0.2255], ["Si", 0.8333, 0.6667, 0.2255], ["Si", 0.8333, 0.1667, 0.2255], ["C", 0.1667, 0.6667, 0.2396], ["C", 0.3333, 0.0, 0.2396], ["C", 0.1667, 0.1667, 0.2396], ["C", 0.3333, 0.5, 0.2396], ["C", 0.5, 0.8333, 0.2396], ["C", 0.5, 0.3333, 0.2396], ["C", 0.6667, 0.6667, 0.2396], ["C", 0.8333, 0.0, 0.2396], ["C", 0.6667, 0.1667, 0.2396], ["C", 0.8333, 0.5, 0.2396], ["C", 0.0, 0.8333, 0.2396], ["C", 0.0, 0.3333, 0.2396], ["H", 0.1667, 0.6667, 0.2635], ["H", 0.3333, 0.0, 0.2635], ["H", 0.1667, 0.1667, 0.2635], ["H", 0.3333, 0.5, 0.2635], ["H", 0.5, 0.8333, 0.2635], ["H", 0.5, 0.3333, 0.2635], ["H", 0.6667, 0.6667, 0.2635], ["H", 0.8333, 0.0, 0.2635], ["H", 0.6667, 0.1667, 0.2635], ["H", 0.8333, 0.5, 0.2635], ["H", 0.0, 0.8333, 0.2635], ["H", 0.0, 0.3333, 0.2635], ["O", 0.1874, 0.3317, 0.9134], ["La", 0.1891, 0.5182, 0.6849], ["N", 0.6395, 0.0466, 0.766], ["N", 0.18, 0.8291, 0.9596], ["N", 0.1501, 0.3282, 0.6536], ["O", 0.3835, 0.3171, 0.8387], ["Hf", 0.8888, 0.8662, 0.7981], ["Hf", 0.4022, 0.5395, 0.7474], ["N", 0.1099, 0.9912, 0.8071], ["O", 0.3264, 0.5391, 0.851], ["O", 0.4886, 0.4732, 0.6483], ["O", 0.2654, 0.9131, 0.8549], ["O", 0.1594, 0.7104, 0.7143], ["O", 0.9073, 0.2768, 0.9125], ["O", 0.1237, 0.9785, 0.7056], ["O", 0.811, 0.4513, 0.9218], ["O", 0.4403, 0.1084, 0.8053], ["La", 0.0709, 0.6121, 0.9251], ["O", 0.9843, 0.3231, 0.805], ["Hf", 0.149, 0.01, 0.7489], ["N", 0.4939, 0.4973, 0.96], ["Hf", 0.2531, 0.9197, 0.8099], ["O", 0.9471, 0.8342, 0.7556], ["O", 0.984, 0.9757, 0.6509], ["O", 0.2651, 0.9042, 0.7633], ["O", 0.4634, 0.8362, 0.8287], ["O", 0.8307, 0.171, 0.9644], ["Hf", 0.1843, 0.6719, 0.7587], ["N", 0.6841, 0.4495, 0.8586], ["O", 0.8488, 0.6787, 0.9632], ["O", 0.797, 0.6626, 0.6493], ["La", 0.5631, 0.5538, 0.8305], ["Hf", 0.3633, 0.3237, 0.9368], ["O", 0.3257, 0.1581, 0.964], ["O", 0.6607, 0.3344, 0.6487], ["La", 0.9704, 0.7501, 0.6831], ["O", 0.0901, 0.2076, 0.8528], ["Hf", 0.6662, 0.0206, 0.6769], ["O", 0.8244, 0.1788, 0.6506], ["O", 0.5391, 0.284, 0.9214], ["O", 0.814, 0.9525, 0.8322], ["Hf", 0.6444, 0.9699, 0.8096], ["La", 0.4966, 0.6926, 0.9277], ["O", 0.3294, 0.7513, 0.8986], ["La", 0.5114, 0.1898, 0.858], ["Hf", 0.8137, 0.3604, 0.6794], ["O", 0.0304, 0.8222, 0.908], ["Hf", 0.6238, 0.8683, 0.7406], ["O", 0.0961, 0.1613, 0.7549], ["O", 0.5029, 0.8559, 0.7016], ["O", 0.7005, 0.8424, 0.7818], ["O", 0.9686, 0.5473, 0.7663], ["La", 0.8531, 0.1504, 0.8679], ["O", 0.3295, 0.6612, 0.9621], ["Hf", 0.8851, 0.8365, 0.9343], ["O", 0.3811, 0.1472, 0.7324], ["La", 0.3344, 0.9387, 0.6902], ["O", 0.4096, 0.7313, 0.7564], ["La", 0.0385, 0.1461, 0.6867], ["O", 0.1762, 0.313, 0.9662], ["O", 0.8128, 0.6629, 0.8084], ["O", 0.7241, 0.7075, 0.9062], ["O", 0.7852, 0.9928, 0.7093], ["O", 0.6731, 0.8714, 0.6479], ["O", 0.6283, 0.108, 0.8973], ["O", 0.9559, 0.3314, 0.7044], ["O", 0.3329, 0.1507, 0.6518], ["Hf", 0.5191, 0.1447, 0.7643], ["O", 0.6958, 0.1503, 0.8332], ["O", 0.3566, 0.4421, 0.7068], ["O", 0.5348, 0.0542, 0.9615], ["O", 0.0687, 0.5739, 0.8644], ["O", 0.9969, 0.0155, 0.9639], ["La", 0.077, 0.9781, 0.8686], ["O", 0.1754, 0.7003, 0.8081], ["La", 0.9003, 0.2959, 0.7563], ["La", 0.4721, 0.3113, 0.6859], ["O", 0.1655, 0.8251, 0.6509], ["O", 0.9961, 0.4717, 0.9653], ["O", 0.9309, 0.0266, 0.9078], ["O", 0.3558, 0.6692, 0.65], ["O", 0.6371, 0.1771, 0.698], ["La", 0.1787, 0.2794, 0.8019], ["O", 0.4422, 0.4583, 0.7831], ["O", 0.498, 0.9968, 0.6492], ["O", 0.9817, 0.5041, 0.6516], ["N", 0.6105, 0.6668, 0.73], ["La", 0.9193, 0.4996, 0.824], ["O", 0.4623, 0.4694, 0.8985], ["O", 0.2809, 0.158, 0.8922], ["O", 0.6918, 0.8359, 0.9611], ["Hf", 0.6716, 0.4943, 0.9019], ["La", 0.7604, 0.5737, 0.7531], ["Hf", 0.0047, 0.1954, 0.9378], ["O", 0.7846, 0.5016, 0.7034], ["Hf", 0.7112, 0.2343, 0.9319], ["O", 0.6854, 0.3365, 0.7678], ["La", 0.3319, 0.98, 0.9266], ["Hf", 0.2756, 0.3494, 0.8728], ["O", 0.1816, 0.48, 0.7521], ["La", 0.5766, 0.67, 0.6773], ["Hf", 0.2796, 0.7048, 0.8556]]}, "definitions": "The barrier for holes is the channel's valence edge less the insulator's, and that for electrons is the insulator's conduction edge less the channel's. By our own rule, the glass's valence edge passes over one filled level for every 20 anions, which in oxides usually puts it 0.2 to 0.7 eV under the highest, and with nitrogen can put it further. Its conduction edge passes over up to as many empty levels that are spread over fewer than ten atoms.", "run_times": ["r²SCAN and HSE06 on the channel's crystal (8 atoms): 8 s on 16 vCPUs (Intel Xeon).", "melt, quench and vibrations of the glass with PET-MAD, 6 runs (96 atoms): 1,494 to 1,946 s each on 4 vCPUs (AMD EPYC).", "r²SCAN relaxation of the glass in the DFT code, 6 runs (96 atoms): 214 to 1,687 s each on 16 vCPUs (Intel Xeon).", "levels of the glass in the DFT code, once with HSE06 and twice with dielectric-dependent PBE0, 6 runs (96 atoms): 735 to 1,010 s each on 16 vCPUs (Intel Xeon).", "melt and quench of the insulator on the channel with PET-MAD, 10 runs (270 atoms): 525 to 1,299 s each on 16 vCPUs (AMD EPYC, Intel Xeon).", "r²SCAN relaxation of the stack in the DFT code, 10 runs (366 atoms): 244 to 863 s each on 16 vCPUs (Intel Xeon)."]}